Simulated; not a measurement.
{"formula": "YVO4", "space_group": "I4_1/amd", "property": "relaxed structure and ground state", "method": {"name": "r²SCAN+rVV10", "program": "dft", "in_general": "The crystal is relaxed with density functional theory in a plane-wave PAW code, using r²SCAN+rVV10, with spin. That is r²SCAN, a meta-GGA functional, with the nonlocal rVV10 term for dispersion forces. DFT starts from a learned potential's guess (PET-MAD or PET-OMat) where that lies near the starting structure, and from the starting structure too where the guess goes far. A few collinear magnetic orders are tried wherever a moment survives, and the relaxation keeps the starting symmetry unless such an order lowers it. All this is at 0 K, for perfectly ordered crystals, without zero-point energy, spin–orbit coupling or a Hubbard U."}, "structure": {"origin_choice": 2, "cell": {"a": 7.104, "c": 6.275}, "sites": [["Y", "4a", 0, 0.75, 0.125], ["V", "4b", 0, 0.25, 0.375], ["O", "16h", 0, 0.0655, 0.2013]], "relaxed_in": "r²SCAN+rVV10", "starting_structure": "a measured one from the Crystallography Open Database", "before_relaxation": {"space_group": "I4_1/amd", "origin_choice": 2, "cell": {"a": 7.118, "c": 6.289}, "sites": [["Y", "4a", 0, 0.75, 0.125], ["V", "4b", 0, 0.25, 0.375], ["O", "16h", 0, 0.0658, 0.2008]]}}, "values": {"volume_Å3_per_atom": 13.19, "density_g_per_cm3": 4.28, "formation_energy_eV_per_atom": -3.332, "cohesive_energy_eV_per_atom": 6.78, "band_gap_eV": 3.33, "least_direct_gap_eV": 3.33, "magnetic_order": "none"}, "measured": ["Measured at an unlisted temperature: a = 7.118 Å and c = 6.289 Å (Chakoumakos et al., Journal of Solid State Chemistry, 1994; COD 9009764). The relaxed volume is 0.6% smaller. In the measured cell, the relaxed fractional coordinates put every atom within 0.01 Å of its measured place."], "notes_on_the_results": {"notes": ["Relaxed YVO₄: space group I4_1/amd, 12 atoms in the primitive cell, 13.19 Å³ per atom, 4.28 g/cm³", "Neighbours: Y has 8 O (4 at 2.29 and 4 at 2.43 Å) [distorted YO₈ triangular dodecahedron]. V has 4 O at 1.70 Å [VO₄ tetrahedron, angles 100 to 114°]. O has 1 V at 1.70 Å and 2 Y at 2.29 and 2.43 Å. The shortest Y–V distance is 3.14 Å, Y–Y 3.88 Å and V–V 3.88 Å.", "Formation energy: −3.332 eV per atom, from hcp Y (space group P6_3/mmc, ferromagnetic in r²SCAN+rVV10, unlike the real metal; the moments lower it by about 40 meV per atom), bcc V (space group Im-3m) and O₂ molecules.", "Magnetism: no moments survive from a start with parallel spins.", "Band gap (r²SCAN+rVV10): 3.33 eV, direct, at Γ."]}, "run_times": {"this_calculation": ["r²SCAN+rVV10 single point, 2 runs (12 atoms): 14 s (256 k-points) and 15 s (4×4×4 k-mesh, spin-polarised) on 4 vCPUs (AMD EPYC).", "r²SCAN+rVV10 relaxation (12 atoms, 4×4×4 k-mesh, 6 steps): 49 s on 4 vCPUs (AMD EPYC).", "r²SCAN+rVV10 single point with band energies, 3 runs (12 atoms, 4×4×4 k-mesh): from 6 s (bands at 9 k-points) to 12 s (bands at 10 k-points) on 4 vCPUs, summing to 27 s.", "Together these used 7.0 vCPU-minutes."]}}